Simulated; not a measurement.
{"formula": "KHCl2", "space_group": "I4/mcm", "property": "band gap", "method": {"name": "HSE06, without phonons or spin–orbit coupling, but for the values that name the coupling", "program": "dft"}, "notes": ["Coordinates of k are in the reciprocal axes of the conventional cell."], "values": {"band_gap_eV": 7.02, "gap_type": "direct", "valence_top_at": "Γ", "conduction_bottom_at": "Γ", "least_direct_gap_eV": 7.02, "band_gap_with_spin_orbit_eV": 6.99}, "structure": {"cell": {"a": 6.868, "c": 7.664}, "sites": [["K", "4a", 0, 0, 0.25], ["H", "4d", 0, 0.5, 0], ["Cl", "8h", 0.1601, 0.6601, 0]], "relaxed_in": "r²SCAN+rVV10", "starting_structure": "a calculated one, made by putting other elements into a structure from the Materials Project or the Crystallography Open Database and relaxing it with the learned potential PET-OMat"}, "ground_state": {"method": "r²SCAN+rVV10", "program": "dft", "energy_above_hull_meV_per_atom": 0, "band_gap_eV": 6.33, "magnetic_order": "none"}, "notes_on_the_results": {"notes": ["The valence bands are as high at a point near k = (0.11, 0.11, 0), to within 0.01 eV.", "The gap with spin–orbit coupling is HSE06's, less the 0.03 eV that the coupling takes from the gap in r²SCAN on this structure."], "on_the_method": {"known_error": "In our tests on 19 halides to which it gave over 6 eV, HSE06 was 2 eV narrower than the measured gap on average."}}, "run_times": {"this_property": ["HSE06 single point with band energies (8 atoms, 3×3×3 k-mesh, bands at 5 k-points): 8 s on 16 vCPUs (Intel Xeon).", "r²SCAN single point, 2 runs (8 atoms): 5 s (75 k-points) and 8 s (6×6×6 k-mesh) on 4 vCPUs (Intel Xeon).", "r²SCAN single point with band energies, 2 runs (8 atoms, 75 k-points): 5 s (bands at 10 k-points) and 9 s (bands at 60 k-points) on 4 vCPUs (Intel Xeon).", "r²SCAN+SOC single point with band energies (8 atoms, 75 k-points, with a search for the band edges over many further k-points): 6 s on 16 vCPUs (Intel Xeon).", "Together these used 5.5 vCPU-minutes.", "Of these, the runs added for a study of the band edges with spin–orbit coupling (methods run: r²SCAN, r²SCAN+SOC) used 3.4 vCPU-minutes.", "A calculation may also rest on runs that weren't added for it."]}}